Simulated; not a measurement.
{"formula": "YRhTe", "space_group": "F-43m", "property": "dielectric response", "method": {"name": "r²SCAN perturbation theory, at 0 K", "program": "dft", "known_error": "In our tests against measurements, in r²SCAN, electronic permittivities over 5, in transition metals' compounds, were typically 16% too high (12 crystals), and static ones under 20 in those compounds were 13% off (10, mostly measured at room temperature)."}, "notes": ["In our tests on crystals that have gaps under 1.5 eV and no Pb or Bi, the electronic permittivity was up to 40% off.", "The indices and the reflectance, at normal incidence, hold well below the gap and above the vibrations, and the polarisability is by Clausius and Mossotti's relation.", "The listed frequencies are harmonic, at Γ and transverse, with each degenerate set given once. Stability away from Γ wasn't calculated.", "The static permittivity is for a cell that keeps its shape, so it leaves out any part from a piezoelectric strain.", "The values leave out spin–orbit coupling."], "caution": "Some of these results are doubtful; see the notes after them.", "structure": {"cell": {"a": 6.501}, "sites": [["Y", "4a", 0, 0, 0], ["Rh", "4c", 0.25, 0.25, 0.25], ["Te", "4b", 0.5, 0.5, 0.5]], "relaxed_in": "r²SCAN", "starting_structure": "a calculated one from the Alexandria database"}, "values": {"static_permittivity": 19.0, "electronic_permittivity": 15.0, "ionic_permittivity": 4.03, "refractive_index": 3.87, "principal_refractive_indices": [3.868, 3.868, 3.868], "birefringence": 0.0, "reflectance_below_the_gap": 0.347, "electronic_polarisability_Å3_per_formula_unit": 13.5, "static_permittivity_tensor": [[19.0, 0, 0], [0, 19.0, 0], [0, 0, 19.0]], "electronic_permittivity_tensor": [[15.0, 0, 0], [0, 15.0, 0], [0, 0, 15.0]], "born_charges_e": [{"site": "Y", "mean": 2.65}, {"site": "Rh", "mean": -2.84}, {"site": "Te", "mean": 0.18}], "infrared_active_frequencies_cm-1": [136, 184], "permittivity_that_each_adds": [1.51, 2.52], "other_optical_frequencies_cm-1": [], "highest_polar_longitudinal_frequency_cm-1": 200}, "ground_state": {"method": "r²SCAN", "program": "dft", "energy_above_hull_meV_per_atom": 0, "magnetic_order": "none"}, "notes_on_the_results": {"notes": ["The k-mesh may be coarse for the vibrations. It wasn't refined further, since a small error in their forces would change the static permittivity by under 4%.", "The least direct gap is only 0.61 eV in r²SCAN, whose gaps are usually too narrow, so the electronic permittivity and the figures that grow with it may be too large. In our tests r²SCAN's ε∞ was 7% above measurement in GaAs, but 29% in Cu₂O, whose band edge has d states.", "Of the 4.03 that the ions add to the mean permittivity, 2.52 comes from the vibration at 184 cm⁻¹ (kinetic energy 72% Y, 16% Rh and 12% Te) and 1.51 from that at 136 cm⁻¹ (52% Rh and 48% Te). The polar vibrations' mean frequency, weighted by what each adds and taken over inverse squares, is 161 cm⁻¹.", "The lowest optical vibration's kinetic energy is 52% Rh and 48% Te, and the highest one's 72% Y, 16% Rh and 12% Te.", "The remaining notes are on the crystal's structure and ground state.", "Without spin–orbit coupling, a narrow gap in r²SCAN of a compound of Sb, Te, Hg or Tl can be too wide as well as too narrow."]}, "run_times": {"this_property": ["r²SCAN DFPT Γ-point phonons, permittivity and Born charges with their ground state (3 atoms, 8×8×8 k-mesh, 14×14×14 k-mesh for the density and further k-points of its own for the field's response): 41 s on 4 vCPUs (AMD EPYC)."]}}